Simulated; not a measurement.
{"material": "Pb(001) on WO₂(111) (tugarinovite structure)", "family": "metal films on metallic oxides", "design": {"metal": "Pb(001)", "substrate": "WO2(111)"}, "interface": "Pb(001) on WO₂(111) (tugarinovite structure)", "metal_structure": "fcc", "model": "A clean film on a clean face, at 0 K. It is strained to a common cell with at least six of its atoms to a layer, and never to a smaller one or a multiple of that, even where the two lattices match, so it usually meets the face at many different sites. The work of adhesion is the work to part them, or twice the metal's surface energy if that is less. The contact angle follows from it by the Young–Dupré equation.", "method": "r²SCAN+rVV10 with PAW at 450 eV, in the DFT code. The learned potential PET-MAD searched for the face's reconstruction and the film's placing, and DFT relaxed the lowest that it found, with the ceramic's lower half held and the film's outer layers rigid. There is no dipole correction. Each material's crystal and surface energy, and an insulator's band edges, were calculated once beforehand, and aren't among this design's timed runs.", "check_against_measurements": {"summary": "No measurement of wetting was found for these crystals, so the values are unchecked. On insulating oxides and halides, the same method's changes were 0.73 J/m² off, against 0.84 for predicting none.", "properties": {}}, "known_limit": "There is no Hubbard U, and no spin unless the metal is a magnet, so the oxide's metal ions at the cut face may be poorly described.", "work_of_adhesion_J_per_m2": 0.75, "work_to_part_J_per_m2": 0.75, "work_to_part_before_sides_relax_J_per_m2": 1.04, "work_to_part_by_PET_MAD_J_per_m2": 0.57, "given_back_as_sides_relax_J_per_m2": {"film": 0.13, "ceramic": 0.17}, "contact_angle_degrees": 52, "metal_surface_energy_J_per_m2": 0.47, "ceramic_surface_energy_mean_of_both_faces_J_per_m2": 2.12, "first_layer_above_highest_ceramic_atom_angstrom": 2.24, "first_layer_to_nearest_ceramic_atom": {"Pb–O": {"least_angstrom": 2.55, "mean_angstrom": 2.88, "film_atoms": 9, "film_atoms_near_the_least": 6, "near_means_within_angstrom": 0.35}, "Pb–W": {"least_angstrom": 3.06, "mean_angstrom": 3.2, "film_atoms": 9, "film_atoms_near_the_least": 8, "near_means_within_angstrom": 0.35}}, "in_the_top_angstrom_of_a_cell_of_the_bare_face": "4 O and 4 W", "area_angstrom2": 109.7, "film_principal_strains": [0.0499, -0.0541], "angle_as_laid_between_film_shortest_in_plane_bond_and_face_shortest_repeat_degrees": 13.6, "k_mesh": [4, 2, 1], "crystals": ["WO₂ is indexed in P21/c, with a = 5.550 Å, b = 4.898 Å, c = 5.660 Å, β = 120.7°, as DFT relaxed it. It started from the Crystallography Open Database's entry 1548686, which PET-MAD relaxed first."], "structure_relaxed_by_PET_MAD": {"cell_angstrom": [[4.935, 5.628, 0.0], [-9.617, 11.256, 0.0], [0.0, 0.0, 29.521]], "elements": ["O", "O", "O", "O", "O", "O", "O", "O", "W", "W", "W", "W", "W", "W", "W", "W", "O", "O", "O", "O", "O", "O", "O", "O", "O", "O", "O", "O", "O", "O", "O", "O", "W", "W", "W", "W", "W", "W", "W", "W", "O", "O", "O", "O", "O", "O", "O", "O", "O", "O", "O", "O", "O", "O", "O", "O", "W", "W", "W", "W", "W", "W", "W", "W", "O", "O", "O", "O", "O", "O", "O", "O", "O", "O", "O", "O", "O", "O", "O", "O", "W", "W", "W", "W", "W", "W", "W", "W", "O", "O", "O", "O", "O", "O", "O", "O", "Pb", "Pb", "Pb", "Pb", "Pb", "Pb", "Pb", "Pb", "Pb", "Pb", "Pb", "Pb", "Pb", "Pb", "Pb", "Pb", "Pb", "Pb", "Pb", "Pb", "Pb", "Pb", "Pb", "Pb", "Pb", "Pb", "Pb", "Pb", "Pb", "Pb", "Pb", "Pb", "Pb", "Pb", "Pb", "Pb"], "positions_angstrom": [[3.621, 4.929, 5.549], [-1.187, 10.557, 5.549], [-1.42, 2.068, 5.564], [-6.228, 7.696, 5.564], [-1.287, 7.755, 5.54], [-6.096, 13.383, 5.54], [-1.173, 4.89, 5.5], [-5.982, 10.518, 5.5], [2.472, 6.156, 6.347], [-2.337, 11.784, 6.347], [-0.227, 3.298, 6.296], [-5.036, 8.926, 6.296], [-0.156, 9.03, 6.317], [-4.964, 14.658, 6.317], [-2.28, 6.177, 6.277], [-7.088, 11.805, 6.277], [1.093, 7.518, 6.783], [-3.715, 13.146, 6.783], [1.204, 4.653, 6.818], [-3.605, 10.281, 6.818], [-3.592, 4.696, 6.73], [-8.4, 10.324, 6.73], [1.031, 1.823, 6.776], [-3.777, 7.451, 6.776], [-1.192, 3.767, 7.881], [-6.001, 9.395, 7.881], [-1.31, 6.621, 7.881], [-6.119, 12.249, 7.881], [3.46, 6.588, 7.936], [-1.348, 12.216, 7.936], [-1.152, 9.449, 7.915], [-5.96, 15.077, 7.915], [-2.502, 5.08, 8.442], [-7.311, 10.708, 8.442], [0.036, 7.94, 8.478], [-4.773, 13.568, 8.478], [-0.069, 2.204, 8.479], [-4.878, 7.832, 8.479], [2.264, 5.066, 8.521], [-2.544, 10.694, 8.521], [-3.781, 6.236, 9.221], [-8.59, 11.864, 9.221], [1.415, 9.157, 9.251], [-3.394, 14.785, 9.251], [1.187, 3.401, 9.259], [-3.622, 9.029, 9.259], [0.926, 6.296, 9.335], [-3.883, 11.924, 9.335], [-1.039, 7.918, 10.249], [-5.852, 13.539, 10.236], [3.333, 5.056, 10.264], [-1.467, 10.684, 10.256], [-1.502, 5.056, 10.263], [-6.31, 10.688, 10.258], [-1.107, 2.214, 10.247], [-5.918, 7.845, 10.242], [2.343, 3.425, 11.063], [-2.462, 9.058, 11.083], [-0.166, 0.571, 11.054], [-4.962, 6.208, 11.034], [-0.144, 6.258, 11.11], [-4.94, 11.889, 11.104], [-2.454, 3.404, 11.079], [-7.271, 9.037, 11.078], [0.971, 4.694, 11.623], [-3.825, 10.329, 11.613], [1.222, 1.846, 11.595], [-3.575, 7.479, 11.588], [1.282, 7.509, 11.615], [-3.526, 13.144, 11.608], [-3.849, 4.653, 11.6], [-8.664, 10.284, 11.611], [3.682, 6.594, 12.684], [-1.123, 12.219, 12.65], [-1.402, 3.788, 12.74], [-6.208, 9.443, 12.689], [3.444, 3.8, 12.698], [-1.383, 9.45, 12.752], [-1.21, 6.644, 12.77], [-6.006, 12.29, 12.75], [2.282, 7.916, 13.307], [-2.494, 13.552, 13.304], [0.012, 5.146, 13.339], [-4.814, 10.788, 13.337], [0.105, 10.735, 13.243], [-4.716, 16.359, 13.282], [-2.646, 7.958, 13.303], [2.164, 2.33, 13.263], [1.087, 9.184, 13.949], [-3.696, 14.805, 13.961], [1.265, 6.373, 13.95], [-3.519, 11.99, 13.954], [-3.639, 6.394, 13.926], [-8.44, 11.997, 13.938], [0.984, 3.576, 14.0], [-3.889, 9.185, 13.988], [1.444, 2.426, 16.621], [-1.041, 5.335, 16.154], [-1.878, 8.504, 16.22], [-3.442, 11.802, 16.686], [-5.494, 15.426, 16.103], [3.18, 7.283, 16.112], [0.554, 10.606, 16.482], [-5.772, 7.828, 15.789], [-6.455, 11.029, 15.895], [0.144, 0.5, 19.027], [-1.29, 3.567, 18.79], [-2.758, 6.623, 18.883], [-4.514, 9.34, 18.439], [-5.899, 12.748, 18.884], [1.88, 5.034, 18.481], [0.412, 7.942, 18.493], [-1.324, 11.09, 19.123], [-3.051, 14.647, 18.188], [1.096, 2.626, 21.544], [-0.492, 5.752, 21.544], [-2.081, 8.879, 21.544], [-3.67, 12.006, 21.544], [-5.259, 15.132, 21.544], [2.77, 7.003, 21.544], [1.181, 10.13, 21.544], [-5.343, 7.628, 21.544], [-6.932, 10.755, 21.544], [0.26, 0.437, 24.021], [-1.329, 3.564, 24.021], [-2.918, 6.69, 24.021], [-4.506, 9.817, 24.021], [-6.095, 12.944, 24.021], [1.933, 4.814, 24.021], [0.344, 7.941, 24.021], [-1.244, 11.068, 24.021], [-2.833, 14.194, 24.021]]}, "structure_relaxed_by_DFT": {"cell_angstrom": [[4.935, 5.628, 0.0], [-9.617, 11.256, 0.0], [0.0, 0.0, 29.521]], "elements": ["O", "O", "O", "O", "O", "O", "O", "O", "W", "W", "W", "W", "W", "W", "W", "W", "O", "O", "O", "O", "O", "O", "O", "O", "O", "O", "O", "O", "O", "O", "O", "O", "W", "W", "W", "W", "W", "W", "W", "W", "O", "O", "O", "O", "O", "O", "O", "O", "O", "O", "O", "O", "O", "O", "O", "O", "W", "W", "W", "W", "W", "W", "W", "W", "O", "O", "O", "O", "O", "O", "O", "O", "O", "O", "O", "O", "O", "O", "O", "O", "W", "W", "W", "W", "W", "W", "W", "W", "O", "O", "O", "O", "O", "O", "O", "O", "Pb", "Pb", "Pb", "Pb", "Pb", "Pb", "Pb", "Pb", "Pb", "Pb", "Pb", "Pb", "Pb", "Pb", "Pb", "Pb", "Pb", "Pb", "Pb", "Pb", "Pb", "Pb", "Pb", "Pb", "Pb", "Pb", "Pb", "Pb", "Pb", "Pb", "Pb", "Pb", "Pb", "Pb", "Pb", "Pb"], "positions_angstrom": [[3.621, 4.929, 5.549], [-1.187, 10.557, 5.549], [-1.42, 2.068, 5.564], [-6.228, 7.696, 5.564], [-1.287, 7.755, 5.54], [-6.096, 13.383, 5.54], [-1.173, 4.89, 5.5], [-5.982, 10.518, 5.5], [2.472, 6.156, 6.347], [-2.337, 11.784, 6.347], [-0.227, 3.298, 6.296], [-5.036, 8.926, 6.296], [-0.156, 9.03, 6.317], [-4.964, 14.658, 6.317], [-2.28, 6.177, 6.277], [-7.088, 11.805, 6.277], [1.093, 7.518, 6.783], [-3.715, 13.146, 6.783], [1.204, 4.653, 6.818], [-3.605, 10.281, 6.818], [-3.592, 4.696, 6.73], [-8.4, 10.324, 6.73], [1.031, 1.823, 6.776], [-3.777, 7.451, 6.776], [-1.192, 3.767, 7.881], [-6.001, 9.395, 7.881], [-1.31, 6.621, 7.881], [-6.119, 12.249, 7.881], [3.46, 6.588, 7.936], [-1.348, 12.216, 7.936], [-1.152, 9.449, 7.915], [-5.96, 15.077, 7.915], [-2.502, 5.08, 8.442], [-7.311, 10.708, 8.442], [0.036, 7.94, 8.478], [-4.773, 13.568, 8.478], [-0.069, 2.204, 8.479], [-4.878, 7.832, 8.479], [2.264, 5.066, 8.521], [-2.544, 10.694, 8.521], [-3.781, 6.236, 9.221], [-8.59, 11.864, 9.221], [1.415, 9.157, 9.251], [-3.394, 14.785, 9.251], [1.187, 3.401, 9.259], [-3.622, 9.029, 9.259], [0.926, 6.296, 9.335], [-3.883, 11.924, 9.335], [-1.044, 7.924, 10.257], [-5.851, 13.543, 10.253], [3.338, 5.07, 10.277], [-1.473, 10.7, 10.273], [-1.499, 5.074, 10.268], [-6.31, 10.698, 10.265], [-1.114, 2.234, 10.256], [-5.93, 7.867, 10.247], [2.339, 3.431, 11.066], [-2.474, 9.06, 11.08], [-0.165, 0.588, 11.054], [-4.967, 6.226, 11.04], [-0.131, 6.269, 11.098], [-4.934, 11.892, 11.098], [-2.462, 3.427, 11.071], [-7.285, 9.051, 11.069], [0.98, 4.698, 11.621], [-3.828, 10.322, 11.623], [1.211, 1.856, 11.606], [-3.597, 7.492, 11.597], [1.287, 7.517, 11.619], [-3.526, 13.141, 11.618], [-3.851, 4.668, 11.609], [-8.665, 10.295, 11.621], [3.7, 6.644, 12.673], [-1.109, 12.269, 12.655], [-1.427, 3.832, 12.721], [-6.236, 9.462, 12.687], [3.426, 3.834, 12.702], [-1.402, 9.485, 12.722], [-1.184, 6.682, 12.732], [-6.003, 12.3, 12.721], [2.291, 7.93, 13.287], [-2.499, 13.565, 13.3], [0.001, 5.157, 13.32], [-4.838, 10.772, 13.317], [0.076, 10.746, 13.233], [-4.737, 16.375, 13.271], [-2.621, 7.955, 13.295], [2.194, 2.328, 13.254], [1.035, 9.146, 13.926], [-3.73, 14.791, 13.961], [1.31, 6.33, 13.932], [-3.501, 11.955, 13.931], [-3.601, 6.346, 13.907], [-8.415, 11.967, 13.931], [0.941, 3.534, 13.952], [-3.924, 9.134, 13.959], [1.285, 2.524, 16.408], [-0.812, 5.502, 16.244], [-1.884, 8.651, 16.211], [-3.512, 11.852, 16.477], [-5.509, 15.325, 16.143], [2.95, 7.208, 16.22], [0.783, 10.478, 16.381], [-5.639, 7.806, 15.838], [-6.606, 10.954, 15.928], [0.071, 0.477, 18.703], [-1.319, 3.57, 18.748], [-2.726, 6.665, 18.705], [-4.52, 9.487, 18.404], [-5.976, 12.79, 18.693], [1.852, 4.909, 18.491], [0.406, 7.955, 18.423], [-1.269, 11.171, 18.863], [-2.99, 14.501, 18.315], [1.11, 2.635, 21.274], [-0.479, 5.762, 21.274], [-2.068, 8.889, 21.274], [-3.656, 12.015, 21.274], [-5.245, 15.142, 21.274], [2.783, 7.013, 21.274], [1.194, 10.139, 21.274], [-5.33, 7.638, 21.274], [-6.918, 10.765, 21.274], [0.273, 0.447, 23.75], [-1.316, 3.573, 23.75], [-2.904, 6.7, 23.75], [-4.493, 9.827, 23.75], [-6.082, 12.953, 23.75], [1.946, 4.824, 23.75], [0.358, 7.951, 23.75], [-1.231, 11.077, 23.75], [-2.82, 14.204, 23.75]]}, "run_times": ["search of a film's placings with PET-MAD (132 atoms): 129 s on 16 vCPUs (AMD EPYC).", "r²SCAN+rVV10 relaxation of a slab, 5 runs (36 to 132 atoms): 32 to 539 s each on 16 vCPUs (AMD EPYC, Intel Xeon)."]}